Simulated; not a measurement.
{"formula": "Y4ScCu5", "space_group": "P4/mmm", "property": "optical response and colour of a metal", "method": {"name": "r²SCAN", "program": "dft", "known_error": "In our tests on 21 metals, its reflectance near 633 nm missed the measured one by 4 percentage points in the median, but by 19 to 28 in copper, TiN and AuAl₂, and in an earlier test by 38 in VN."}, "notes": ["The spectrum is that of independent particles, without local fields or spin–orbit coupling. The free electrons' damping isn't calculated, but taken as 0.1 eV. The transitions between bands are smeared by 0.1 eV, and their lifetimes, which would smooth peaks and dips, are left out.", "A reflectance is a flat surface's at normal incidence, and the colour is that of its mirror reflection in daylight. They and ε are means over polarisations. The film is free-standing and has that mean ε, and the sunlight is AM1.5G. The sphere is far smaller than the wavelength, and a value for a range is a mean over photon energy. The dip is the lowest clear local minimum from 390 to 750 nm, and its place is only rough.", "r²SCAN puts the filled d bands of Cu too high, so any transitions from them begin too low, in a true metal by some tenths of an eV.", "The lowest plasmon is taken as the first energy at which ε₁ rises through zero with an ε₂ under 2, or under 5 if that zero is sharp. The strongest peak of energy loss can lie far higher. Over 8 eV ε₁ often grazes zero, so the plasmon can be many eV wide, and another zero could have counted. Its energy hasn't been tested against measurement."], "structure": {"cell": {"a": 3.419, "c": 17.091}, "sites": [["Y", "2g", 0, 0, 0.1929], ["Y", "2g", 0, 0, 0.3977], ["Sc", "1a", 0, 0, 0], ["Cu", "1d", 0.5, 0.5, 0.5], ["Cu", "2h", 0.5, 0.5, 0.0838], ["Cu", "2h", 0.5, 0.5, 0.296]], "relaxed_in": "r²SCAN", "starting_structure": "a calculated one from the Alexandria database"}, "values": {"unscreened_plasma_energy_of_free_electrons_eV": 4.87, "least_unscreened_plasma_energy_over_polarisations_eV": 4.01, "polarisation_of_plasmon_and_onset": "across c", "lowest_plasmon_eV": 12.2, "interband_onset_eV": null, "reflectance_percent": {"450 nm": 33, "550 nm": 39, "633 nm": 47, "650 nm": 53}, "permittivity_at_633_nm": {"ε1": -2.9, "ε2": 5.9}, "dip_in_reflectance": {"wavelength_nm": 410, "reflectance_percent": 30}, "interband_ε2": {"0.5 eV": 56, "0.75 eV": 52, "1 eV": 31, "1.25 eV": 12, "1.5 eV": 7.1, "2 eV": 5.8, "3 eV": 6.6, "5 eV": 8.1}, "plasmonic_quality_−ε1/ε2_at_633_nm": 0.5, "colour_CIELAB": {"L*": 69, "a*": 2, "b*": 7, "C*": 7}, "sunlight_absorbed_by_an_opaque_piece_percent": 39, "daylight_through_a_10_nm_film_percent": 50, "width_of_hyperbolic_range_eV": 0.0, "absorption_of_a_small_sphere_in_water_um2_per_um3": {"400 to 700 nm": 30, "700 to 1350 nm": 6.5}, "mean_interband_ε2_from_800_to_2500_nm": 31}, "ground_state": {"method": "r²SCAN", "program": "dft", "energy_above_hull_meV_per_atom": 24, "magnetic_order": "none"}, "notes_on_the_results": {"notes": ["The free electrons' plasma energy is 4.87 eV (5.2 across c and 4.0 along c). The plasmon is given for light polarised across c, where the crystal conducts best. That polarisation's ε₁ first rises through zero at 2.48 eV, but with an ε₂ of 7.6 that is too damped to count as a plasmon. The lowest zero that is sharp, or has little loss, is the plasmon at 12.20 eV.", "Up to 8 eV, the mean ε₂ of the transitions between bands has a local peak of 11 at 4.2 eV. For light polarised across c, the ε₂ of the transitions between bands is already over 1 at 0.3 eV, the lowest energy that is looked at, so no onset is given. A clear window, in which it stays under 1 just above the plasmon, is looked for only where the plasmon lies under 5 eV.", "Between 0.5 and 5 eV, a small sphere of it in water absorbs with its most prominent peak at 1.94 eV, where its cross-section for each volume is 36 μm² per μm³ and ε is −3.3 + 5.8i. By 5 eV that cross-section has risen further, to 65. The sphere's plasmon needs ε₁ near −3.5 and a small ε₂.", "From 2.49 eV to 2.63 eV, ε₁ is negative for one polarisation and positive for another. But to count as hyperbolic it has to be larger in size than ε₂ in both, and no such range is 0.05 eV wide. Within that stretch it comes nearest at 2.57 eV, where ε is 0.17 + 7.4i across c and −0.15 + 7.5i along c."]}, "run_times": {"this_property": ["r²SCAN single point with independent-particle optics (10 atoms, 324 k-points, 162-point k-mesh for the optics, 162 bands, k·p interpolation between the k-points): 95 s on 4 vCPUs (AMD EPYC)."]}}